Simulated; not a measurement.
{"formula": "CrTi4Se8", "space_group": "C2/m", "property": "magnetic ground state among collinear orders", "method": {"name": "r²SCAN", "program": "dft", "known_error": "On metals of V to Ni other than oxides and halides in our tests, it told rightly whether a magnet has a net moment or is an antiferromagnet in 82 of 96, made strong magnets' net moments 14% too large on average, and gave moments to 13 of 22 that have no magnetic order."}, "notes": ["The moments are spins alone, and a site's is that within a sphere whose radius is about 0.4 of its atom's shortest bond.", "A label such as Ti2 counts that element's sites, in the structure's order.", "Without a U, r²SCAN can turn an insulating sulfide or selenide with moments into a metal, as r²SCAN did GaV₄S₈ in our tests, though most such metals had no gap in HSE06 either.", "r²SCAN can give a metal moments that are too large, or that the real one lacks, and can choose the wrong order."], "caution": "Some of these results are doubtful; see the notes after them.", "structure": {"cell": {"a": 12.306, "b": 7.182, "c": 8.668, "beta": 134.38}, "sites": [["Cr", "2a", 0, 0, 0], ["Ti", "4h", 0, 0.2624, 0.5], ["Ti", "4i", 0.2586, 0, 0.0067], ["Se", "4i", 0.0343, 0, 0.3303], ["Se", "4i", 0.4573, 0, 0.6679], ["Se", "8j", 0.2098, 0.2485, 0.1702]], "relaxed_in": "r²SCAN", "starting_structure": "a calculated one from the Open Quantum Materials Database"}, "values": {"magnetic_order": "antiferromagnetic", "kind_of_order_is_decided_in_this_method": true, "net_moment_μB_per_formula_unit": 0.0, "site_moments_μB": {"Cr": [3.32, -3.32], "Ti2": [0.21, -0.21]}, "list_of_orders": [{"order": "the ground state's order (spins opposed in all of the Cr–Cr pairs at 7.12 Å and none at 7.16 Å)", "energy_meV_per_magnetic_atom": -33}, {"order": "spins opposed in all of the Cr–Cr pairs at 7.12 Å and all at 7.16 Å", "energy_meV_per_magnetic_atom": -26}, {"order": "parallel spins", "energy_meV_per_magnetic_atom": 0}, {"order": "spins opposed in half of the Cr–Cr pairs at 7.12 Å and half at 7.16 Å", "energy_meV_per_magnetic_atom": 9.8}]}, "ground_state": {"method": "r²SCAN", "program": "dft", "energy_above_hull_meV_per_atom": 0}, "notes_on_the_results": {"notes": ["By their coarse meshes of k-points, the list's energies can be several meV off.", "Spins are opposed in all of the Cr–Cr pairs at 7.12 Å and in none at 7.16 Å.", "This is the lowest state found from five collinear starts. The list's distances and energies, per Cr, are from rougher runs with fewer k-points, on the structure relaxed from parallel spins. With the two compared states relaxed and with the full k-points, this state lies 36 meV per Cr below parallel spins. The list leaves out further states, from +21 up."]}}